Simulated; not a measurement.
{"formula": "NdPdScSe3", "space_group": "P2_1/m", "property": "band gap", "method": {"name": "HSE06, without phonons or spin–orbit coupling", "program": "our DFT code", "known_error": "In our tests HSE06 closed several narrow gaps, of up to 0.3 eV, and an optical one of 0.75 eV. A zero can also be false where the real crystal has a lower symmetry."}, "notes": ["The calculation keeps the crystal's symmetry, so it could miss a gap that needs orbitals or charges to order, or atoms to pair.", "The remaining notes are on the crystal's structure and ground state.", "Nd is calculated as trivalent, with its 4f electrons held in the core, so their moment and levels are left out. Its PAW file is pslibrary's, regenerated with an added f projector that was set by agreement with VASP."], "caution": "The crystal's structure or ground state is in some doubt; see the notes after the results.", "values": {"band_gap_eV": 0.0}, "structure": {"cell": {"a": 7.492, "b": 3.924, "c": 9.358, "beta": 104.8}, "sites": [["Nd", "2e", 0.2279, 0.25, 0.2903], ["Pd", "2e", 0.1108, 0.25, 0.5919], ["Sc", "2e", 0.6897, 0.25, 0.1761], ["Se", "2e", 0.0691, 0.25, 0.8532], ["Se", "2e", 0.5783, 0.25, 0.8662], ["Se", "2e", 0.6904, 0.25, 0.4621]], "relaxed_in": "r²SCAN", "starting_structure": "a calculated one from the Alexandria database"}, "ground_state": {"method": "r²SCAN", "program": "our DFT code", "energy_above_hull_meV_per_atom": 31, "band_gap_eV": 0.0, "magnetic_order_without_4f_moments": "none"}, "notes_on_the_results": {"notes": ["The valence and conduction bands overlap, by at least 0.06 eV.", "The remaining notes are on the crystal's structure and ground state.", "The ground state's bands, in r²SCAN, touch or overlap only slightly, and that functional can close a real gap."]}, "run_times": {"this_property": ["Our DFT code, HSE06 single point with band energies (12 atoms, 70 k-points, bands at 11 k-points): 7.0 min on 16 vCPUs (Intel Xeon).", "Our DFT code, HSE06 single point (12 atoms, 70 k-points): 2.5 min on 16 vCPUs (Intel Xeon).", "Together these used 2.5 vCPU-hours."]}}